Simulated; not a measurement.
{"formula": "AlVTe2O8", "space_group": "P2_1/c", "property": "an insulator's band gap by Slater's half-occupation idea, a semilocal stand-in for GW", "method": {"name": "the DFT-1/2 method, starting from the crystal as relaxed in r²SCAN+rVV10", "program": "VASP 6.6.1; Quantum ESPRESSO 7.5 for the free atoms' tabulated potentials", "run_in": "PBEsol-1/2", "in_general": "Ferreira, Marques and Teles's method (2008) adds to PBEsol the change in an atom's potential on losing half an electron, cut off to give the widest gap. It is self-consistent, without spin–orbit coupling. Against Tran and Blaha's measured gaps (2017), ours average 0.3 eV too wide for 32 semiconductors (at worst 1.0), and too narrow for five wide-gap oxides (0.5), seven wide-gap halides (1.0), and copper(I) oxide and halides (0.9). Quantum ESPRESSO's atomic code gives that change in the potential, and VASP the levels. Our own scripts trim the change, add it to the PAW data, choose the shells and radii, and find the band edges.", "caveats": ["Its base functional and its rule for d shells were kept here partly because the alternatives overshot measured gaps further, and this crystal may have been among those compared."]}, "structure": {"cell": {"a": 7.846, "b": 4.8, "c": 17.574, "beta": 113.23}, "sites": [["Al", "4e", 0.011, 0.2498, 0.1758], ["V", "4e", 0.2766, 0.2272, 0.4288], ["Te", "4e", 0.205, 0.6723, 0.0675], ["Te", "4e", 0.3339, 0.7373, 0.7796], ["O", "4e", 0.0332, 0.0798, 0.5796], ["O", "4e", 0.0989, 0.0449, 0.9008], ["O", "4e", 0.0991, 0.5689, 0.2501], ["O", "4e", 0.2226, 0.5675, 0.8624], ["O", "4e", 0.2342, 0.0769, 0.2148], ["O", "4e", 0.3335, 0.1094, 0.5336], ["O", "4e", 0.3738, 0.6116, 0.1795], ["O", "4e", 0.4522, 0.1234, 0.9196]], "relaxed_in": "r²SCAN+rVV10", "starting_structure": "a measured one from the Crystallography Open Database"}, "values": {"band_gap_in_PBEsol-1/2_in_eV": 2.98, "excess_of_the_least_direct_gap_over_the_band_gap_in_PBEsol-1/2_in_eV": 0.03}, "notes_on_the_results": {"notes": ["Band gap in PBEsol-1/2, by VASP, on the structure that r²SCAN+rVV10 gave: 2.98 eV, indirect, from a point near k = (0, 0.2, 0) to the zone-boundary point k = (0.5, 0, 0). The least direct gap is 3.02 eV, at a point near k = (0.43, 0, −0.6). Here k is in the reciprocal axes of the conventional cell.", "In plain PBEsol, the valence top's projection on the atoms' orbitals is 79% O p. Half an electron was taken from O 2p.", "The radius was scanned on a coarser k-mesh, where plain PBEsol gives a gap of 2.64 eV. With O 2p's potential cut off at 1.06, 1.24 and 1.45 Å, the gap is 2.95, 2.99 and 2.86 eV, so 1.19 Å was taken, at the peak of a curve through those.", "With the correction, Te 5s holds 16% of the top on that mesh, short of the quarter from which a shell is corrected. Correcting it too would give 3.65 eV there, in place of 2.99. With the correction, Te 5p holds 13% of the top on that mesh, short of the quarter from which a shell is corrected. Correcting it too, with a quarter of an electron from each bonded shell, would give 3.12 eV there, in place of 2.99. That threshold is only a convention, and a like crystal may fall on its other side.", "With the correction, the projection is 66% O p, 16% Te s and 14% Te p at the valence top, and 80% V d and 12% O p at the conduction bottom.", "Band gap in r²SCAN+rVV10 itself, by our DFT code in the ground state: 2.94 eV, indirect, from a point near k = (0, 0.29, 0) to the zone-boundary point k = (0.5, 0, −0.5)."]}, "run_times": {"this_calculation": ["VASP, PBEsol-1/2 ground state and band-edge search, with the coarser runs that choose the correction (48 atoms, 18 k-points): 1.9 h on 16 vCPUs (AMD EPYC)."]}}